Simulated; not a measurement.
{"series": "Mg through openings in monolayer 1T-TiS₂", "what_changes": "the opening", "about": "These values are gathered from the members' own records, and the series may have further members that aren't given here. A pair of members is compared in the methods that have both. The methods disagree on it if two put it in opposite orders, each by more than any stated margin, and it's otherwise too close to tell if one is within that margin. Signs are counted likewise. A percentage is null where the mean size is within the margin. Agreement between methods doesn't show that they're right.", "quantities": [{"quantity": "the barrier for one neutral atom to pass through, from where it lands on the upper face (0 where it falls into the opening; a low one can hide a deep trap, as it leaves out the energy to get away), in eV", "methods_and_checks": ["Plane-wave PAW DFT in our DFT code, on a neutral, free-standing sheet. r²SCAN+rVV10 (in TaS₂ and NbS₂, rev-vdW-DF2) relaxed the minima and paths, which the learned potential PET-MAD-S 1.6 proposed, and the other functionals are single points at its structures. The barriers are unchecked, as we found no measured one for a metal's passage through a known opening. Against related measurements, mostly on supported sheets or bulk crystals, r²SCAN+rVV10 missed two of our marks. Taking a top under the free atom's energy plus 0.3 eV as passable, it gave 4 of 5 reported outcomes (3 of them inferred with DFT's help), but not the only one that was blocked, Au at bilayer silica. For K on graphene it gave a binding 46% (0.46 eV) stronger, and a height just over 7% lower, than those on graphite, against marks of 25% and 7%. It met our marks on 6 bond lengths in graphene's holes (1.2% off on average; 4 are EXAFS fits of N-doped carbon powders) and on adatoms' sites and magnetism (5 of 6 right, but not Co's site). The search can miss a lower path or minimum. A second one, with other random starts and twice the effort, moved 5 of 58 random cases' barriers by over 0.1 eV: one down by 0.4 eV (53%), and four up by 8 to 14%. Another learned potential led DFT to a barrier over 0.1 eV lower in 2 of 27 (by 4 to 5%), and to such a deeper minimum in 1 of 28 (by 7% of its binding). Cells about twice as large moved 10 barriers by 0.05 eV on average (1.5% of their mean, but 45% of the smallest), and their binding energies by up to 7%, though the cases that depend most on the k-mesh weren't among them. In 4 cases VASP, on the same structures, differed by up to 0.02 eV in the barrier (at most 8%) and up to 0.13 eV in the binding energy (29% of that one)."], "members": [{"member": "no defect", "r²SCAN+rVV10": 3.04, "HSE06+rVV10": 2.8, "rev-vdW-DF2": 2.85, "RPBE": 2.62}, {"member": "one S vacancy in the upper face", "note": "A trap lies on the path, out of which the atom has to climb about 2.2 eV in r²SCAN+rVV10, more than the barrier from above. In r²SCAN+rVV10 the cell's moment is 2 μB at the upper landing and 4 at the top, so the barrier assumes that the spin changes freely on the way.", "r²SCAN+rVV10": 1.6, "HSE06+rVV10": 1.53, "rev-vdW-DF2": 1.62, "RPBE": 1.49}, {"member": "two S vacancies, one in each face and as close as they can be", "note": "In r²SCAN+rVV10 the cell's moment is 6 μB at the upper landing and 0 at the top, so the barrier assumes that the spin changes freely on the way. ", "r²SCAN+rVV10": 1.33, "HSE06+rVV10": 1.24, "rev-vdW-DF2": 1.09, "RPBE": 1.27}], "agreement": {"margin": 0.1, "all methods": {"on_each_member's_sign": {"agree": 3, "disagree": 0}, "on_each_pair's_order": {"agree": 3, "disagree": 0}}, "HSE06+rVV10 against r²SCAN+rVV10": {"on_each_member's_sign": {"agree": 3, "disagree": 0}, "on_each_pair's_order": {"agree": 3, "disagree": 0}, "mean_difference": -0.133, "mean_absolute_difference_as_percent_of_the_mean_size": 6.7, "mean_absolute_difference_in_changes_between_members_as_percent_of_their_mean_size": 9.9}, "rev-vdW-DF2 against r²SCAN+rVV10": {"on_each_member's_sign": {"agree": 3, "disagree": 0}, "on_each_pair's_order": {"agree": 3, "disagree": 0}, "mean_difference": -0.137, "mean_absolute_difference_as_percent_of_the_mean_size": 7.5, "mean_absolute_difference_in_changes_between_members_as_percent_of_their_mean_size": 15.2}, "RPBE against r²SCAN+rVV10": {"on_each_member's_sign": {"agree": 3, "disagree": 0}, "on_each_pair's_order": {"agree": 3, "disagree": 0}, "mean_difference": -0.197, "mean_absolute_difference_as_percent_of_the_mean_size": 9.9, "mean_absolute_difference_in_changes_between_members_as_percent_of_their_mean_size": 21.1}}}, {"quantity": "the atom's binding energy in the deepest minimum that was found at the opening with the sheet's atoms in their places, from the free atom (positive where it binds), in eV", "methods_and_checks": ["Plane-wave PAW DFT in our DFT code, on a neutral, free-standing sheet. r²SCAN+rVV10 (in TaS₂ and NbS₂, rev-vdW-DF2) relaxed the minima and paths, which the learned potential PET-MAD-S 1.6 proposed, and the other functionals are single points at its structures. The barriers are unchecked, as we found no measured one for a metal's passage through a known opening. Against related measurements, mostly on supported sheets or bulk crystals, r²SCAN+rVV10 missed two of our marks. Taking a top under the free atom's energy plus 0.3 eV as passable, it gave 4 of 5 reported outcomes (3 of them inferred with DFT's help), but not the only one that was blocked, Au at bilayer silica. For K on graphene it gave a binding 46% (0.46 eV) stronger, and a height just over 7% lower, than those on graphite, against marks of 25% and 7%. It met our marks on 6 bond lengths in graphene's holes (1.2% off on average; 4 are EXAFS fits of N-doped carbon powders) and on adatoms' sites and magnetism (5 of 6 right, but not Co's site). The search can miss a lower path or minimum. A second one, with other random starts and twice the effort, moved 5 of 58 random cases' barriers by over 0.1 eV: one down by 0.4 eV (53%), and four up by 8 to 14%. Another learned potential led DFT to a barrier over 0.1 eV lower in 2 of 27 (by 4 to 5%), and to such a deeper minimum in 1 of 28 (by 7% of its binding). Cells about twice as large moved 10 barriers by 0.05 eV on average (1.5% of their mean, but 45% of the smallest), and their binding energies by up to 7%, though the cases that depend most on the k-mesh weren't among them. In 4 cases VASP, on the same structures, differed by up to 0.02 eV in the barrier (at most 8%) and up to 0.13 eV in the binding energy (29% of that one)."], "members": [{"member": "no defect", "r²SCAN+rVV10": 2.85, "HSE06+rVV10": 2.34, "rev-vdW-DF2": 2.43, "RPBE": 2.12}, {"member": "one S vacancy in the upper face", "note": "In r²SCAN+rVV10 a minimum away from the opening lies 0.13 eV deeper.", "r²SCAN+rVV10": 2.64, "HSE06+rVV10": 2.39, "rev-vdW-DF2": 2.16, "RPBE": 1.88}, {"member": "two S vacancies, one in each face and as close as they can be", "r²SCAN+rVV10": 2.28, "HSE06+rVV10": 2.19, "rev-vdW-DF2": 1.81, "RPBE": 1.52}], "agreement": {"margin": 0.1, "all methods": {"on_each_member's_sign": {"agree": 3, "disagree": 0}, "on_each_pair's_order": {"agree": 2, "disagree": 0, "too_close_to_tell": 1}}, "HSE06+rVV10 against r²SCAN+rVV10": {"on_each_member's_sign": {"agree": 3, "disagree": 0}, "on_each_pair's_order": {"agree": 2, "disagree": 0, "too_close_to_tell": 1}, "mean_difference": -0.283, "mean_absolute_difference_as_percent_of_the_mean_size": 10.9, "mean_absolute_difference_in_changes_between_members_as_percent_of_their_mean_size": 73.7}, "rev-vdW-DF2 against r²SCAN+rVV10": {"on_each_member's_sign": {"agree": 3, "disagree": 0}, "on_each_pair's_order": {"agree": 3, "disagree": 0}, "mean_difference": -0.457, "mean_absolute_difference_as_percent_of_the_mean_size": 17.6, "mean_absolute_difference_in_changes_between_members_as_percent_of_their_mean_size": 10.5}, "RPBE against r²SCAN+rVV10": {"on_each_member's_sign": {"agree": 3, "disagree": 0}, "on_each_pair's_order": {"agree": 3, "disagree": 0}, "mean_difference": -0.75, "mean_absolute_difference_as_percent_of_the_mean_size": 29.0, "mean_absolute_difference_in_changes_between_members_as_percent_of_their_mean_size": 5.3}}}]}